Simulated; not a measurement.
{"reaction": "MoCl4 + NH3 → MoCl3(NH2) + HCl", "what": "Exchange of Cl in molybdenum tetrachloride with NH3, in the gas", "ligands": {"NH2": "amido"}, "about": "Each species is calculated as one uncharged molecule in vacuum, in its lowest form found, whatever its form in a real solid, liquid or vapour. Molecules are chosen to fill series, and some have never been made.", "series": ["Exchange of Cl in MCl4 with NH3, in the gas", "Exchange of X in MoX4 with NH3, in the gas", "Exchange of Cl in MoCl4 with a co-reactant, in the gas"], "method": {"program": "The DFT code, in Gaussian basis sets, with all electrons and scalar relativity (X2C).", "structures": "Shapes, conformers and spins were searched with the learned potential OrbMol-v2. The lowest few of each spin were then relaxed in PBE0-D3(BJ), which also gave the harmonic vibrations. That used x2c-TZVPPall on C and H, and the energies' basis on other atoms.", "energies": "Single points on those structures, each with a search for lower electronic states, in x2c-TZVPPall (quadruple zeta from K on) with added diffuse functions, and with no counterpoise correction. Open shells are unrestricted, and so is a singlet where that lowers it. Each species has the spin that is lowest in ωB97M-V, which is the main method. ωB97M(2) is a double hybrid. Its second-order term can fail badly for a partly filled d shell, above all in the first row.", "CCSD(T)": "On restricted Hartree–Fock orbitals, in x2c-TZVPPall, plus MP2's change on going to x2c-QZVPPall with added diffuse functions. Hf to Hg instead have cc-pwCVTZ-PP and cc-pwCVQZ-PP, with core potentials. The valence is correlated, with any shells just under it, and the rest is frozen. It isn't extrapolated to a complete basis.", "thermal_terms": "An ideal gas at 1 bar, of rigid rotors with PBE0-D3(BJ)'s unscaled harmonic vibrations. The entropy of modes under about 100 cm⁻¹ is damped by Grimme's formula. Only one conformer counts, so entropies and free energies of floppy molecules are rough. All the methods share these terms, and the spin–orbit shift.", "charges_and_bond_orders": "Intrinsic charges and spin populations come from the DFT code's own form of intrinsic atomic orbitals, and bond orders are Wiberg–Mayer indices in similar orbitals.", "spin_orbit_coupling": "Its shift is that of self-consistent two-component PBE0, in a triple-zeta basis with spin–orbit core potentials on heavy atoms. A light degenerate radical has its first-order lowering instead, and a free F, Cl or Br atom has its hydride's shift plus that lowering (an atom's from the DFT code's built-in PBE atom)."}, "check_against_measurements": "This reaction counts as unchecked, as the check had too few cases like it. On 30 measured exchange enthalpies (nearly all the mean, per ligand, of replacing all of a centre's halides, methyls or hydrides with HF or water), ωB97M-V is off by a mean of 5 kJ/mol (11%), and passes the marks that were set beforehand.", "check_of_the_search": "Of 139 random reactions that were searched again, with 2.5 times the effort and other random starts, 0 of 263 species and 2 of 32 saddles came out over 4 kJ/mol lower. The largest fall in a barrier was 41 kJ/mol (13%). The reaction enthalpies moved by a mean of 0.1 kJ/mol (0.04%). That leaves out 1 whose repeat hadn't ended.", "products_less_reactants": {"enthalpy_at_298_K_kJ_per_mol": {"ωB97M-V": 42.1, "PBE0-D3(BJ)": 47.9, "r²SCAN-D4": 52.0, "ωB97M(2)": 44.9, "CCSD(T)": 40.3}, "agreement": "The 5 values agree on its sign. They span 12 kJ/mol, or 28% of ωB97M-V's.", "its_parts_kJ_per_mol": {"ωB97M-V electronic energy": 51.9, "spin–orbit shift": 0.1, "PBE0-D3(BJ) zero-point energy": -9.7, "heating to 298 K": -0.1}, "PBE0-D3(BJ)_entropy_at_298_K_J_per_mol_K": 16, "ωB97M-V_Gibbs_energy_at_1_bar_kJ_per_mol": {"298 K": 37, "500 K": 33, "700 K": 28}, "D3(BJ)_dispersion's_part_of_PBE0's_value_kJ_per_mol": 0.3}, "barrier": {"path": "One step, in the reactant's spin, in which one molecule of the co-reactant binds to the centre, and passes a hydrogen to the leaving ligand's donor atom. No other mechanism was searched, and one may be faster. Any complex of the two reactants isn't calculated here. Where a Lewis acid meets a base such as NH3 or H2O, the barrier from their complex can be higher by 100 kJ/mol or more.", "search": "It's the lowest found in 16 tries with the learned potential OrbMol-v2, refined in PBE0-D3(BJ). It was followed downhill to both sides in PBE0-D3(BJ) too.", "check_against_measurements": "This kind of step is unchecked, as the check had no such case. A check on 9 measured activation energies (of β-hydride elimination from alkyls of B, Al and Ga, and of the decay of SiH4, Si2H6 and GeH4) missed its marks, as only 5 gave a saddle in PBE0. With ωB97M-V added for such saddles, 9 of the same cases give one, and ωB97M-V is off by a mean of 10 kJ/mol (6.3%), and most on Si2H6, whose saddle lies under its products. Its changes between like molecules are 83% off, and too few are clear for a verdict.", "from_the_separate_reactants_to_the_saddle_without_tunnelling": {"enthalpy_at_298_K_kJ_per_mol": {"ωB97M-V": 50.9, "PBE0-D3(BJ)": 48.4, "r²SCAN-D4": 50.1, "ωB97M(2)": 53.0, "CCSD(T)": 50.6}, "agreement": "The 5 values agree on its sign. They span 5 kJ/mol, or 9% of ωB97M-V's.", "its_parts_kJ_per_mol": {"ωB97M-V electronic energy": 61.0, "spin–orbit shift": 0.1, "PBE0-D3(BJ) zero-point energy": -5.4, "heating to 298 K": -4.8}, "PBE0-D3(BJ)_entropy_at_298_K_J_per_mol_K": -132, "ωB97M-V_Gibbs_energy_at_1_bar_kJ_per_mol": {"298 K": 90, "500 K": 117, "700 K": 142}, "D3(BJ)_dispersion's_part_of_PBE0's_value_kJ_per_mol": -11.9}, "saddle_in_PBE0-D3(BJ)": {"imaginary_wavenumber_cm⁻¹": 437, "breaking": [{"bond": "N–H", "length_Å": 1.633, "order": 0.2}, {"bond": "Mo–Cl", "length_Å": 2.74, "order": 0.23}], "forming": [{"bond": "Cl–H", "length_Å": 1.371, "order": 0.7}, {"bond": "Mo–N", "length_Å": 1.989, "order": 0.88}], "moving_hydrogen's_intrinsic_charge_e": 0.25, "centre's_intrinsic_charge_e": 1.2, "atoms_Å": "Mo 0.000 0.000 0.000; Cl -1.135 1.793 -0.735; Cl -0.649 -1.083 1.853; Cl 1.832 1.045 0.832; Cl -1.781 -1.425 -1.517; N 0.995 -1.095 -1.329; H -0.490 -1.328 -1.969; H 1.907 -0.745 -1.601; H 1.071 -2.088 -1.132"}}, "rates": {"method": "Transition-state theory for this one path, with no tunnelling or recrossing, for a free precursor molecule in 100 Pa of the co-reactant. It's capped where the step or its reverse would outrun the collisions of hard spheres 5 Å across. Where the two bind by over about 90 kJ/mol, most of the precursor can be held as their complex, and reacts more slowly than this. It's the forward rate alone, in the high-pressure limit, so a small molecule at a reactor's pressure can be far slower, and a surface far faster. The rates aren't checked against measurements, and an error of 10 kJ/mol changes one 8-fold at 300 °C. The methods share their entropies, whose error can be tenfold too, and isn't in the spread.", "200 °C": {"log10_of_the_rate_per_s": {"ωB97M-V": -2.5, "PBE0-D3(BJ)": -2.2, "r²SCAN-D4": -2.4, "ωB97M(2)": -2.7, "CCSD(T)": -2.5}, "spread_across_methods_in_powers_of_ten": 0.5, "in_ωB97M-V": {"set_by": "the saddle", "ΔH_kJ_per_mol": 52, "log10_of_the_prefactor_of_exp(−ΔH/RT)_per_s": 3.2}}, "300 °C": {"log10_of_the_rate_per_s": {"ωB97M-V": -1.4, "PBE0-D3(BJ)": -1.2, "r²SCAN-D4": -1.3, "ωB97M(2)": -1.6, "CCSD(T)": -1.4}, "spread_across_methods_in_powers_of_ten": 0.4, "in_ωB97M-V": {"set_by": "the saddle", "ΔH_kJ_per_mol": 53, "log10_of_the_prefactor_of_exp(−ΔH/RT)_per_s": 3.4}}, "400 °C": {"log10_of_the_rate_per_s": {"ωB97M-V": -0.6, "PBE0-D3(BJ)": -0.4, "r²SCAN-D4": -0.6, "ωB97M(2)": -0.8, "CCSD(T)": -0.6}, "spread_across_methods_in_powers_of_ten": 0.4, "in_ωB97M-V": {"set_by": "the saddle", "ΔH_kJ_per_mol": 54, "log10_of_the_prefactor_of_exp(−ΔH/RT)_per_s": 3.5}}}, "species": [{"species": "MoCl4", "name": "molybdenum tetrachloride", "formula": "Cl4Mo", "spin": "triplet", "⟨S²⟩_in_ωB97M-V": 2.01, "spins_tried": ["singlet", "triplet"], "electronic_energies_of_other_low_spins_over_this_one_kJ_per_mol": {"broken-symmetry singlet (a mixture of spins, with ⟨S²⟩ = 1.00 in ωB97M-V)": {"ωB97M-V": 30.9, "PBE0-D3(BJ)": 34.4, "r²SCAN-D4": 39.8, "ωB97M(2)": 31.2}}, "starts_relaxed": {"by the learned potential": 22, "by DFT, until clearly higher": 10}, "in_PBE0-D3(BJ)": {"bonds_to_the_centre": [{"ligand": "Cl", "count": 4, "distances_Å": {"Mo–Cl": 2.228}, "bond_order": 1.01, "relaxed_force_constant_N_per_m": 279, "ligand's_intrinsic_charge_e": -0.28}], "angles_degrees": {"Cl–Mo–Cl": [109, 110]}, "centre's_charge_e": {"intrinsic": 1.14, "Bader": 1.87}, "centre's_intrinsic_spin_population": 1.71, "dipole_moment_D": 0.0, "highest_filled_level_eV": -7.31, "orbital_gap_eV": 3.83, "zero_point_energy_kJ_per_mol": 13.1, "entropy_at_298_K_J_per_mol_K": 372, "strongest_harmonic_infrared_bands_[cm⁻¹,km/mol]": [[439, 296]], "atoms_Å": "Mo 0.000 0.000 0.000; Cl -0.144 1.817 -1.281; Cl -1.178 0.308 1.866; Cl 2.133 -0.372 0.525; Cl -0.811 -1.754 -1.109"}}, {"species": "NH3", "name": "ammonia", "formula": "H3N", "smiles": "N", "spin": "singlet"}, {"species": "MoCl3(NH2)", "name": "amidotrichloromolybdenum", "formula": "H2Cl3MoN", "spin": "triplet", "⟨S²⟩_in_ωB97M-V": 2.01, "spins_tried": ["singlet", "triplet"], "electronic_energies_of_other_low_spins_over_this_one_kJ_per_mol": {"broken-symmetry singlet (a mixture of spins, with ⟨S²⟩ = 0.89 in ωB97M-V)": {"ωB97M-V": 25.5, "PBE0-D3(BJ)": 28.1, "r²SCAN-D4": 32.0, "ωB97M(2)": 24.1}}, "starts_relaxed": {"by the learned potential": 50, "by DFT, until clearly higher": 10}, "in_PBE0-D3(BJ)": {"bonds_to_the_centre": [{"ligand": "Cl", "count": 3, "distances_Å": {"Mo–Cl": 2.254}, "bond_order": 0.91, "relaxed_force_constant_N_per_m": 254, "ligand's_intrinsic_charge_e": -0.36}, {"ligand": "NH2", "count": 1, "distances_Å": {"Mo–N": 1.888}, "bond_order": 1.19, "relaxed_force_constant_N_per_m": 416, "ligand's_intrinsic_charge_e": -0.17}], "angles_degrees": {"Cl–Mo–Cl": [106, 118], "Cl–Mo–N": [96, 114]}, "centre's_charge_e": {"intrinsic": 1.21, "Bader": 1.92}, "centre's_intrinsic_spin_population": 1.78, "dipole_moment_D": 3.46, "highest_filled_level_eV": -6.58, "orbital_gap_eV": 3.57, "zero_point_energy_kJ_per_mol": 76.1, "entropy_at_298_K_J_per_mol_K": 394, "strongest_harmonic_infrared_bands_[cm⁻¹,km/mol]": [[412, 67], [462, 229], [727, 93], [1536, 37], [3538, 88]], "atoms_Å": "Mo 0.000 0.000 0.000; Cl -0.390 -1.955 -1.052; Cl -2.028 0.947 0.295; Cl 1.239 1.548 -1.072; N 0.413 -0.182 1.833; H -0.228 0.120 2.555; H 1.265 -0.576 2.210"}}, {"species": "HCl", "name": "hydrogen chloride", "formula": "HCl", "smiles": "Cl", "spin": "singlet"}], "run_times": ["search over shapes, conformers and spins, with the learned potential OrbMol-v2, 4 runs (2 to 7 atoms): 9 to 54 s each on 4 vCPUs (AMD EPYC, Intel Xeon).", "PBE0-D3(BJ) relaxations and vibrations, in the DFT code, 4 runs (2 to 7 atoms): 4 to 2,358 s each on 4 vCPUs (AMD EPYC).", "single points in four functionals, with PBE0's charges and bond orders, in the DFT code, 7 runs (2 to 9 atoms): 8 to 194 s each on 4 vCPUs (AMD EPYC).", "PBE0 single points without and with spin–orbit coupling, in the DFT code, 5 runs (2 to 9 atoms): 3 to 93 s each on 4 vCPUs (AMD EPYC).", "CCSD(T) in a triple-zeta basis, and MP2 in a quadruple-zeta one, in the DFT code (5 atoms): 303 s on 8 vCPUs (AMD EPYC).", "CCSD(T) in a triple-zeta basis, and MP2 in a quadruple-zeta one, in the DFT code, 2 runs (2 to 4 atoms): 3 s each on 4 vCPUs (AMD EPYC).", "CCSD(T) in a triple-zeta basis, and MP2 in a quadruple-zeta one, in the DFT code, 2 runs (7 to 9 atoms): 217 to 571 s each on 16 vCPUs (AMD EPYC).", "search for the saddle point, with the learned potential OrbMol-v2 (9 atoms): 77 s on 4 vCPUs (AMD EPYC).", "PBE0-D3(BJ) saddle search and vibrations, in the DFT code (9 atoms): 1,312 s on 4 vCPUs (AMD EPYC)."]}